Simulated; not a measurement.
{"material": "amorphous Al₆₁Si₂₁La₁₈ oxynitride with 40% N", "family": "amorphous high-κ oxides", "design": {"base": "Al", "second": "Si", "second_percent": 21, "third": "La", "third_percent": 18, "fourth": null, "fourth_percent": 0, "nitrogen": 40}, "nominal_atomic_percent": {"Al": 26.1, "La": 7.7, "N": 22.89, "O": 34.33, "Si": 8.98}, "method": "One cell of this glass, which learned potentials quenched from the melt and DFT then relaxed. One cell's values scatter about the glass's. Springs kept the hot anions from pairing. So fast a quench leaves more disorder than a real glass has, and the composition may really crystallise or unmix. VASP then calculated the cells in r²SCAN+rVV10 at one k-point, without spin. A cell counts as relaxed if no force is over 0.15 eV/Å. A learned potential proposes how the ions follow a strain or a field, and directions in which it slides are pinned. That can leave one cell's modulus a fifth too high. The moduli are Voigt's averages, an upper bound. Neighbours are counted within 1.32 times the cation's usual distance to its three nearest anions, and their means are over the cations. The mean bond length averages each kind of bond's median. The formation energy is from the elements' crystals and molecules, whose runs had their own cutoff and k-meshes, with no correction. The electrons' responses are plain r²SCAN's. The spectrum is of independent electrons on a finer mesh, with the empty bands raised by HSE06's shift. Tauc's line is fitted where α is 30,000 to 200,000 per cm, and no gap is given where it ends well below the cells' lowest transitions. The index is at 633 nm, from ε∞ in a finite field, with that spectrum's dispersion.", "check_against_measurements": {"summary": "Against measurements on dense films and bulk glasses of oxides and oxynitrides, this method's mean error, and its root-mean-square error in a change, were: density 1% low and 5% (45 cases); Young's modulus 18% low and 21% (29 cases); index 1% high and 3% (34 cases); dielectric constant κ 3% low and 37% (76 cases); Tauc gap 13% low and 23% (31 cases, and 1 with no value). Over amorphous materials of all sorts, they were 1% high and 2% for 50 bond lengths, and 1% high and 13% for 53 coordination numbers. No formation energy or thermal conductivity was compared.", "properties": {"density": {"bar": "met", "least_change_taken_as_resolved": "12%"}, "Young's modulus": {"bar": "missed, with an error in a change of 21% (23% among films), against a bar of 11% and 64% for predicting no change", "least_change_taken_as_resolved": "26%"}, "refractive index": {"bar": "missed, with an error in a change of 4.1% among films, against a bar of 3.5% and 19% for predicting no change", "least_change_taken_as_resolved": "7%"}, "dielectric constant κ": {"bar": "missed, with an error in a change of 37% (45% among films), against a bar of 15% and 90% for predicting no change", "least_change_taken_as_resolved": "57%"}, "Tauc gap": {"bar": "missed, with an error in a change of 23%, against a bar of 9% and 39% for predicting no change", "least_change_taken_as_resolved": "26%"}, "mean bond length": {"bar": "missed, with an error in a change of 2.7% among films, against a bar of 2% and 22% for predicting no change", "least_change_taken_as_resolved": "4%"}, "mean coordination number": {"bar": "missed, with an error in a change of 13% (15% among films), against a bar of 10% and 69% for predicting no change", "least_change_taken_as_resolved": "17%"}}}, "atoms_in_the_cell": {"Al": 25, "La": 7, "N": 22, "O": 33, "Si": 9}, "density_g_per_cm3": 3.774, "youngs_modulus_gpa": 135.263, "mean_coordination": 4.61, "mean_bond_length_angstrom": 1.99, "formation_energy_ev_per_atom": -2.483, "static_dielectric_constant": 11.36, "refractive_index": 1.901, "tauc_gap_ev": 4.496, "bulk_modulus_gpa": 100.224, "shear_modulus_gpa": 53.042, "electronic_dielectric_constant": 3.521, "hse06_gap_between_levels_at_gamma_ev": 3.636, "failures": [], "structure_from_the_learned_potential": {"cubic_cell_side_angstrom": 10.661, "positions_angstrom": {"Al": [[9.151, 2.981, 0.968], [4.601, 2.233, 2.416], [8.187, 2.829, 9.331], [0.75, 4.515, 6.809], [1.412, 2.867, 2.605], [4.981, 2.654, 5.295], [7.301, 1.307, 4.035], [0.064, 9.22, 6.973], [7.552, 0.181, 0.94], [4.937, 0.737, 10.328], [8.591, 9.046, 9.272], [3.89, 5.186, 6.29], [5.487, 8.503, 0.568], [1.459, 7.009, 0.419], [0.573, 5.774, 3.017], [7.79, 3.414, 6.363], [5.141, 8.228, 5.866], [8.928, 9.46, 4.578], [1.15, 1.368, 7.954], [0.985, 8.526, 3.217], [3.288, 5.245, 1.545], [5.412, 3.037, 8.27], [9.886, 3.373, 4.362], [2.155, 7.124, 5.604], [10.0, 6.905, 8.765]], "La": [[6.178, 6.077, 8.516], [1.165, 3.965, 10.068], [8.977, 6.354, 5.577], [8.956, 7.137, 1.117], [1.918, 0.435, 4.477], [3.176, 8.466, 8.544], [0.116, 0.105, 0.526]], "N": [[1.69, 10.069, 2.251], [2.731, 5.813, 10.557], [3.971, 6.284, 2.931], [8.761, 9.451, 0.348], [1.684, 4.564, 2.207], [6.765, 5.695, 3.569], [7.843, 0.14, 5.587], [5.101, 9.968, 6.787], [0.498, 7.305, 1.97], [3.981, 7.041, 6.543], [8.018, 3.035, 4.416], [4.774, 1.403, 8.639], [5.451, 8.251, 4.077], [8.496, 2.259, 7.642], [7.635, 3.758, 1.653], [4.071, 8.728, 1.702], [5.625, 1.789, 0.972], [4.581, 4.313, 4.816], [9.55, 4.924, 3.296], [6.503, 3.693, 9.702], [4.896, 4.09, 1.915], [10.524, 0.393, 6.958]], "O": [[2.551, 0.179, 7.626], [10.567, 9.699, 4.043], [6.618, 7.637, 1.646], [9.991, 4.068, 5.919], [6.831, 8.187, 6.534], [0.599, 2.348, 4.105], [7.902, 0.361, 2.7], [6.14, 2.713, 6.604], [0.717, 6.841, 4.498], [1.566, 8.399, 6.697], [2.123, 5.311, 6.07], [5.156, 7.821, 9.65], [8.414, 1.572, 0.059], [8.281, 7.259, 9.184], [8.192, 8.047, 3.693], [0.025, 6.359, 10.23], [3.388, 10.651, 10.656], [0.92, 1.499, 9.662], [3.748, 1.594, 5.962], [9.451, 3.83, 10.095], [7.913, 10.185, 7.999], [6.142, 10.083, 0.079], [5.558, 1.721, 3.882], [2.921, 1.936, 2.799], [7.543, 5.082, 6.882], [10.58, 5.926, 7.515], [2.696, 8.377, 4.152], [10.271, 8.691, 8.621], [9.41, 8.553, 6.053], [1.324, 3.142, 7.707], [4.505, 4.473, 7.786], [0.056, 2.396, 1.499], [1.878, 8.696, 10.6]], "Si": [[6.825, 9.825, 6.736], [8.873, 0.764, 7.035], [6.703, 7.446, 3.287], [4.016, 7.93, 3.185], [5.066, 5.087, 3.412], [2.802, 9.602, 1.084], [7.905, 4.403, 3.19], [6.167, 3.408, 0.772], [4.105, 0.664, 7.287]]}}, "structure_relaxed_by_dft": {"cubic_cell_side_angstrom": 10.637, "positions_angstrom": {"Al": [[9.137, 2.956, 0.974], [4.59, 2.249, 2.414], [8.179, 2.824, 9.316], [0.724, 4.493, 6.789], [1.414, 2.86, 2.615], [4.994, 2.654, 5.289], [7.285, 1.308, 4.02], [0.058, 9.186, 6.969], [7.556, 0.147, 0.941], [4.936, 0.738, 10.299], [8.556, 9.006, 9.267], [3.849, 5.158, 6.274], [5.483, 8.49, 0.556], [1.441, 6.989, 0.41], [0.576, 5.769, 3.006], [7.827, 3.417, 6.35], [5.115, 8.212, 5.856], [8.908, 9.452, 4.556], [1.141, 1.359, 7.938], [0.983, 8.507, 3.221], [3.282, 5.251, 1.54], [5.424, 3.032, 8.24], [9.861, 3.373, 4.351], [2.156, 7.115, 5.595], [9.963, 6.868, 8.746]], "La": [[6.133, 6.079, 8.447], [1.192, 3.942, 10.054], [8.948, 6.359, 5.544], [8.924, 7.054, 1.119], [1.927, 0.435, 4.488], [3.15, 8.461, 8.538], [0.1, 0.081, 0.552]], "N": [[1.701, 10.044, 2.255], [2.734, 5.815, 10.532], [3.948, 6.285, 2.937], [8.74, 9.392, 0.372], [1.676, 4.558, 2.18], [6.752, 5.694, 3.566], [7.823, 0.145, 5.575], [5.091, 9.942, 6.779], [0.487, 7.299, 1.954], [3.964, 7.012, 6.521], [8.001, 3.03, 4.397], [4.76, 1.41, 8.617], [5.443, 8.253, 4.067], [8.492, 2.249, 7.636], [7.626, 3.768, 1.64], [4.068, 8.708, 1.692], [5.593, 1.812, 0.959], [4.565, 4.306, 4.807], [9.528, 4.935, 3.296], [6.5, 3.699, 9.672], [4.891, 4.107, 1.909], [10.506, 0.384, 6.935]], "O": [[2.537, 0.181, 7.58], [10.552, 9.696, 4.041], [6.592, 7.601, 1.631], [9.917, 4.043, 5.926], [6.81, 8.148, 6.522], [0.613, 2.365, 4.129], [7.887, 0.348, 2.699], [6.163, 2.722, 6.584], [0.73, 6.852, 4.469], [1.561, 8.374, 6.694], [2.09, 5.292, 6.039], [5.146, 7.825, 9.609], [8.39, 1.554, 0.066], [8.246, 7.215, 9.171], [8.177, 8.039, 3.674], [0.027, 6.318, 10.201], [3.401, 10.588, 10.589], [0.926, 1.461, 9.648], [3.758, 1.592, 5.937], [9.445, 3.815, 10.09], [7.891, 10.153, 7.991], [6.137, 10.07, 0.087], [5.555, 1.732, 3.865], [2.915, 1.935, 2.794], [7.529, 5.085, 6.85], [10.549, 5.914, 7.481], [2.698, 8.393, 4.162], [10.229, 8.656, 8.609], [9.379, 8.544, 6.035], [1.31, 3.124, 7.683], [4.47, 4.435, 7.756], [0.047, 2.375, 1.537], [1.86, 8.672, 10.576]], "Si": [[6.811, 9.794, 6.717], [8.859, 0.761, 7.021], [6.685, 7.438, 3.277], [4.006, 7.931, 3.183], [5.046, 5.09, 3.413], [2.797, 9.578, 1.075], [7.886, 4.396, 3.183], [6.156, 3.418, 0.759], [4.098, 0.666, 7.269]]}}, "run_times": ["melt and quench on the learned potential PET-MAD-S 1.6 (with VASP's single points, to correct its pressure), 6 runs (96 to 103 atoms): 6,223 to 7,053 s each on 4 vCPUs (AMD EPYC).", "r²SCAN+rVV10 relaxation in VASP, 6 runs (96 to 103 atoms): 309 to 1,131 s each on 16 vCPUs (AMD EPYC, Intel Xeon).", "r²SCAN response to a field in VASP, 4 runs (96 to 98 atoms): 1,545 to 2,170 s each on 16 vCPUs (AMD EPYC).", "r²SCAN+rVV10 force constants in VASP, 4 runs (96 to 98 atoms): 661 to 700 s each on 16 vCPUs (AMD EPYC, Intel Xeon).", "r²SCAN+rVV10 elastic constants in VASP, 6 runs (96 to 103 atoms): 813 to 1,314 s each on 16 vCPUs (AMD EPYC).", "HSE06 levels in VASP, 4 runs (96 to 98 atoms): 114 to 199 s each on 16 vCPUs (AMD EPYC, Intel Xeon).", "r²SCAN optical spectrum in VASP, 4 runs (96 to 98 atoms): 555 to 683 s each on 16 vCPUs (AMD EPYC)."]}